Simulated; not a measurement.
{"formula": "Ca3Au4Si2", "space_group": "C2/m", "property": "Bader charges", "method": {"name": "r²SCAN, with Bader's analysis of the density", "program": "our DFT code", "known_error": "In our tests on over 100 crystals, our DFT code's and VASP's mean charges of an element differed by 0.01 e in the median, and by about 0.3 e at most, in perchlorates, where our DFT code's match a calculation with all the electrons."}, "notes": ["Sites are numbered by element in the order of the structure's list, and are given only where an element's atoms differ by 0.05 e or more.", "A Bader charge is not an oxidation state: in a salt it's usually smaller, and in an alloy it also counts how the atoms share the space.", "Our own script averages the atoms' charges, and gives any maximum of the density on a bond between two like atoms of a non-metal or metalloid to those atoms.", "Electrons between the atoms, as in an electride, count as an atom's unless the density has a maximum there.", "The values leave out spin–orbit coupling."], "structure": {"cell": {"a": 11.042, "b": 4.365, "c": 8.614, "beta": 105.92}, "sites": [["Ca", "2a", 0, 0, 0], ["Ca", "4i", 0.3329, 0, 0.3341], ["Au", "4i", 0.0585, 0, 0.3763], ["Au", "4i", 0.2904, 0, 0.9276], ["Si", "4i", 0.3992, 0, 0.7174]], "relaxed_in": "r²SCAN", "starting_structure": "a calculated one from the Alexandria database"}, "values": {"mean_charges_e": {"Ca": 1.47, "Au": -1.17, "Si": 0.14}, "charges_of_unlike_sites_e": {"Au1": -1.29, "Au2": -1.05}, "mean_basin_volumes_Å3": {"Ca": 13.7, "Au": 29.4, "Si": 20.4}}, "ground_state": {"method": "r²SCAN", "program": "our DFT code", "energy_above_hull_meV_per_atom": 37, "magnetic_order": "none"}, "run_times": {"this_property": ["Our DFT code, r²SCAN single point with Bader charges (9 atoms, 480 k-points): 13 s on 16 vCPUs (AMD EPYC)."]}}